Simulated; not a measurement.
{"material": "amorphous Si₅₀N₂₉C₁₁H₁₀ at 2.714 g/cm³", "family": "covalent amorphous films", "design": {"base": "Si", "second": "H", "second_percent": 10, "third": "N", "third_percent": 29, "fourth": "C", "fourth_percent": 11, "packing": 102}, "nominal_atomic_percent": {"C": 11.0, "H": 10.0, "N": 29.0, "Si": 50.0}, "method": "One cell of this glass, which learned potentials quenched from the melt and DFT then relaxed. One cell's values scatter about the glass's. Springs hindered gas molecules from forming while it was hot, and where there is Si they also hinder any O from bonding to C or H. The density is an input. So fast a quench leaves far more dangling bonds than a real film has, and the composition may really crystallise or unmix. VASP then calculated the cells in r²SCAN+rVV10 at one k-point, without spin. A cell counts as relaxed if no force is over 0.15 eV/Å. A learned potential proposes how the ions follow a strain or a field, and directions in which it slides are pinned. That can leave one cell's modulus a fifth too high. The moduli are Voigt's averages, an upper bound. Neighbours are counted within 0.4 Å of the sum of their covalent radii but not across four-membered rings, and their means are over the atoms other than hydrogen. The mean bond length averages each kind of bond's median, and leaves out bonds to hydrogen. The formation energy is from the elements' crystals and molecules, whose runs had their own cutoff and k-meshes, with no correction. The electrons' responses are plain r²SCAN's. The spectrum is of independent electrons on a finer mesh, with the empty bands raised by HSE06's shift. The index is at 633 nm, from ε∞ in a finite field, with that spectrum's dispersion. A defect's absorption can pull a cell's index below √ε∞.", "check_against_measurements": {"summary": "Against measurements on deposited films, at their measured densities, this method's mean error, and its root-mean-square error in a change, were: Young's modulus 15% high and 31% (9 cases, and 4 with no value); index 31% high and 76% (10 cases, and 7 with no value); dielectric constant κ 4% low and 23% (13 cases, and 1 with no value). Over amorphous materials of all sorts, they were 1% high and 2% for 50 bond lengths, and 1% high and 13% for 53 coordination numbers. The index did no better than predicting no change. No formation energy or thermal conductivity was compared.", "properties": {"Young's modulus": {"bar": "missed, with an error in a change of 31%, against a bar of 22% and 143% for predicting no change", "least_change_taken_as_resolved": "37%"}, "dielectric constant κ": {"bar": "missed, with an error in a change of 23%, against a bar of 15% and 40% for predicting no change", "least_change_taken_as_resolved": "27%"}, "mean bond length": {"bar": "missed, with an error in a change of 2.7% among films, against a bar of 2% and 22% for predicting no change", "least_change_taken_as_resolved": "4%"}, "mean coordination number": {"bar": "missed, with an error in a change of 13% (15% among films), against a bar of 10% and 69% for predicting no change", "least_change_taken_as_resolved": "17%"}}, "failed": {"refractive index": "an error in a change of 76%, against a bar of 3.5% and 18% for predicting no change"}}, "atoms_in_the_cell": {"C": 12, "H": 11, "N": 31, "Si": 54}, "density_g_per_cm3": 2.714, "youngs_modulus_gpa": 204.316, "mean_coordination": 3.742, "mean_bond_length_angstrom": 1.925, "formation_energy_ev_per_atom": -0.413, "pressure_gpa": -1.71, "bulk_modulus_gpa": 131.12, "shear_modulus_gpa": 82.366, "hse06_gap_between_levels_at_gamma_ev": 0.729, "failures": ["It gave no response to a field. Its ε∞ was very uneven or far too large, as a level in the gap can make it, and is left out."], "structure_from_the_learned_potential": {"cubic_cell_side_angstrom": 10.882, "positions_angstrom": {"C": [[7.331, 7.57, 10.744], [7.513, 4.962, 4.948], [8.355, 10.045, 0.034], [9.893, 6.395, 6.382], [8.684, 1.862, 1.332], [5.652, 8.048, 2.172], [5.828, 0.509, 1.297], [1.88, 3.337, 0.384], [7.915, 10.28, 3.097], [1.686, 7.547, 5.754], [0.745, 3.279, 1.664], [7.4, 8.944, 0.508]], "H": [[1.276, 8.464, 1.654], [1.792, 6.9, 6.637], [6.704, 5.706, 2.067], [4.244, 3.534, 4.175], [5.96, 1.18, 7.495], [6.999, 7.59, 9.699], [8.872, 7.364, 8.629], [8.001, 5.011, 7.582], [8.294, 7.05, 10.743], [3.864, 2.015, 6.066], [3.487, 10.12, 2.98]], "N": [[0.088, 5.979, 9.234], [7.731, 2.061, 4.08], [5.948, 3.189, 2.461], [9.682, 3.906, 10.572], [3.301, 1.979, 2.511], [10.08, 3.721, 7.74], [2.815, 10.51, 5.493], [10.302, 6.248, 1.14], [7.836, 2.666, 6.799], [9.485, 9.88, 8.026], [7.616, 10.697, 5.975], [10.137, 9.013, 2.197], [0.175, 0.239, 0.84], [8.707, 4.359, 2.406], [1.103, 10.711, 9.193], [3.411, 4.652, 2.12], [10.527, 0.865, 3.535], [9.873, 3.43, 5.053], [4.772, 8.736, 4.794], [0.03, 8.545, 10.365], [0.189, 6.95, 3.761], [5.106, 5.868, 3.938], [1.508, 2.35, 5.263], [2.04, 4.816, 4.264], [8.915, 1.506, 9.133], [2.977, 7.35, 3.032], [10.09, 1.08, 6.398], [8.396, 7.207, 3.037], [2.007, 6.406, 0.392], [5.331, 0.638, 4.165], [10.025, 9.331, 5.118]], "Si": [[1.729, 4.077, 5.796], [10.712, 1.888, 4.985], [6.023, 6.689, 0.888], [9.306, 2.188, 7.566], [7.089, 0.444, 4.412], [4.366, 6.323, 8.495], [2.895, 4.904, 0.528], [8.159, 3.252, 5.225], [0.215, 9.279, 8.591], [7.859, 5.607, 3.238], [0.41, 6.843, 10.698], [2.274, 3.588, 2.915], [3.011, 4.471, 7.788], [6.521, 10.513, 7.395], [3.547, 8.572, 8.441], [4.681, 3.599, 6.534], [7.713, 0.312, 1.4], [2.1, 9.208, 6.581], [4.088, 10.264, 4.319], [5.107, 8.829, 6.525], [7.434, 8.57, 2.425], [1.767, 3.11, 9.363], [2.18, 0.945, 8.414], [10.7, 4.273, 9.22], [4.347, 10.864, 8.95], [4.945, 5.146, 10.379], [8.356, 10.673, 9.104], [10.74, 7.685, 5.304], [5.033, 1.596, 2.68], [10.488, 4.563, 6.265], [6.344, 3.224, 9.95], [10.044, 7.311, 2.48], [2.512, 1.208, 6.125], [3.453, 9.294, 10.778], [9.751, 10.108, 3.529], [5.541, 9.511, 0.925], [4.613, 7.499, 3.555], [8.567, 2.588, 10.491], [6.387, 2.73, 7.681], [2.972, 1.868, 0.764], [8.107, 5.971, 6.464], [9.324, 10.39, 6.376], [1.679, 0.062, 10.849], [6.118, 6.918, 7.108], [10.564, 1.552, 1.876], [5.745, 5.356, 5.454], [7.719, 2.895, 2.536], [2.512, 7.736, 1.403], [10.141, 9.655, 0.589], [4.775, 4.378, 3.074], [5.066, 1.397, 10.677], [1.859, 6.58, 4.111], [10.229, 7.081, 8.103], [10.081, 4.507, 1.284]]}}, "structure_relaxed_by_dft": {"cubic_cell_side_angstrom": 10.882, "positions_angstrom": {"C": [[7.339, 7.567, 10.727], [7.543, 4.95, 4.973], [8.339, 10.064, 0.014], [9.892, 6.378, 6.394], [8.686, 1.876, 1.329], [5.642, 8.055, 2.148], [5.825, 0.523, 1.324], [1.893, 3.34, 0.39], [7.901, 10.285, 3.102], [1.658, 7.52, 5.77], [0.764, 3.289, 1.666], [7.378, 8.954, 0.484]], "H": [[1.264, 8.465, 1.655], [1.752, 6.845, 6.637], [6.719, 5.677, 1.941], [4.213, 3.563, 4.15], [5.906, 1.234, 7.565], [6.999, 7.58, 9.681], [8.829, 7.305, 8.608], [8.033, 4.987, 7.648], [8.31, 7.058, 10.742], [3.867, 1.773, 6.118], [3.445, 10.121, 2.996]], "N": [[0.093, 5.986, 9.227], [7.713, 2.047, 4.073], [5.95, 3.184, 2.473], [9.68, 3.925, 10.567], [3.294, 1.998, 2.534], [10.092, 3.719, 7.731], [2.739, 10.441, 5.518], [10.305, 6.255, 1.126], [7.858, 2.644, 6.797], [9.469, 9.877, 8.017], [7.596, 10.704, 5.984], [10.103, 9.017, 2.177], [0.161, 0.25, 0.83], [8.689, 4.372, 2.408], [1.101, 10.721, 9.215], [3.447, 4.674, 2.096], [10.512, 0.866, 3.534], [9.881, 3.416, 5.045], [4.766, 8.719, 4.793], [0.039, 8.548, 10.351], [0.183, 6.945, 3.743], [5.176, 5.884, 3.932], [1.519, 2.331, 5.297], [2.066, 4.806, 4.264], [8.932, 1.512, 9.138], [2.979, 7.34, 3.024], [10.088, 1.065, 6.392], [8.38, 7.207, 3.021], [2.015, 6.404, 0.381], [5.302, 0.615, 4.18], [9.988, 9.309, 5.105]], "Si": [[1.753, 4.061, 5.796], [10.722, 1.878, 4.986], [6.06, 6.675, 0.897], [9.331, 2.179, 7.562], [7.063, 0.436, 4.426], [4.356, 6.353, 8.43], [2.912, 4.909, 0.51], [8.168, 3.226, 5.217], [0.24, 9.306, 8.527], [7.909, 5.607, 3.308], [0.42, 6.855, 10.684], [2.32, 3.598, 2.917], [3.072, 4.423, 7.771], [6.476, 10.572, 7.416], [3.57, 8.587, 8.374], [4.74, 3.613, 6.444], [7.719, 0.317, 1.404], [1.987, 9.189, 6.617], [4.044, 10.244, 4.347], [5.155, 8.825, 6.512], [7.435, 8.585, 2.417], [1.773, 3.132, 9.372], [2.167, 0.969, 8.449], [10.709, 4.281, 9.213], [4.356, 0.006, 8.967], [4.944, 5.18, 10.338], [8.346, 10.693, 9.083], [10.712, 7.661, 5.297], [5.017, 1.598, 2.714], [10.506, 4.561, 6.248], [6.335, 3.25, 9.948], [10.045, 7.319, 2.462], [2.502, 1.152, 6.16], [3.438, 9.321, 10.759], [9.731, 10.107, 3.524], [5.519, 9.544, 0.929], [4.62, 7.499, 3.543], [8.566, 2.606, 10.487], [6.407, 2.825, 7.658], [2.976, 1.868, 0.786], [8.106, 5.946, 6.518], [9.306, 10.379, 6.367], [1.683, 0.071, 10.877], [6.162, 6.947, 7.146], [10.564, 1.56, 1.874], [5.786, 5.392, 5.487], [7.71, 2.894, 2.533], [2.503, 7.734, 1.397], [10.129, 9.66, 0.561], [4.797, 4.397, 3.064], [5.071, 1.421, 10.695], [1.856, 6.578, 4.118], [10.218, 7.105, 8.117], [10.086, 4.514, 1.29]]}}, "run_times": ["melt and quenches on learned NEPs in LAMMPS, and an anneal on PET-MAD-S 1.6, 6 runs (106 to 108 atoms): 3,116 to 5,536 s each on 4 vCPUs (AMD EPYC, Intel Xeon).", "r²SCAN+rVV10 relaxation in VASP, 6 runs (106 to 108 atoms): 480 to 809 s each on 16 vCPUs (AMD EPYC).", "r²SCAN response to a field in VASP, 4 runs (108 atoms): 1,426 to 2,338 s each on 16 vCPUs (AMD EPYC).", "r²SCAN+rVV10 force constants in VASP, 4 runs (108 atoms): 556 to 642 s each on 16 vCPUs (AMD EPYC, Intel Xeon).", "r²SCAN+rVV10 elastic constants in VASP, 6 runs (106 to 108 atoms): 681 to 1,517 s each on 16 vCPUs (AMD EPYC, Intel Xeon).", "HSE06 levels in VASP, 4 runs (108 atoms): 61 to 106 s each on 16 vCPUs (AMD EPYC, Intel Xeon).", "r²SCAN optical spectrum in VASP, 4 runs (108 atoms): 380 to 724 s each on 16 vCPUs (AMD EPYC)."]}